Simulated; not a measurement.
{"formula": "ErBi", "space_group": "Fm-3m", "property": "optical response and colour of a metal", "method": {"name": "r²SCAN+rVV10", "program": "our DFT code", "known_error": "In our tests on 21 metals, its reflectance near 633 nm missed the measured one by 4 percentage points in the median, but by 19 to 28 in copper, TiN and AuAl₂, and in an earlier test by 38 in VN."}, "notes": ["The spectrum is that of independent particles, without local fields or spin–orbit coupling. The free electrons' damping isn't calculated, but taken as 0.1 eV. The transitions between bands are smeared by 0.1 eV, and their lifetimes, which would smooth peaks and dips, are left out.", "A reflectance is a flat surface's at normal incidence, and the colour is that of its mirror reflection in daylight. They and ε are means over polarisations. The film is free-standing and has that mean ε, and the sunlight is AM1.5G. The sphere is far smaller than the wavelength, and a value for a range is a mean over photon energy.", "The 4f electrons of Er are held in the core, so every transition from or to them is missing.", "The lowest plasmon is taken as the first energy at which ε₁ rises through zero with an ε₂ under 2, or under 5 if that zero is sharp. The strongest peak of energy loss can lie far higher. Over 8 eV ε₁ often grazes zero, so the plasmon can be many eV wide, and another zero could have counted. Its energy hasn't been tested against measurement.", "The remaining notes are on the crystal's structure and ground state.", "Er is calculated as trivalent, with its 4f electrons held in the core, so their moment and levels are left out. Its PAW file is pslibrary's, regenerated with an added f projector that was set by agreement with VASP.", "The ground state's values with spin–orbit coupling are our DFT code's without it, plus the changes that VASP finds in r²SCAN, since our DFT code can't add it with our PAW files that hold 4f electrons in the core."], "values": {"unscreened_plasma_energy_of_free_electrons_eV": 2.37, "lowest_plasmon_eV": 13.15, "interband_onset_eV": null, "reflectance_percent": {"450 nm": 42, "550 nm": 41, "633 nm": 42, "650 nm": 42}, "permittivity_at_633_nm": {"ε1": 9.8, "ε2": 13}, "interband_ε2": {"0.5 eV": 8.8, "0.75 eV": 2.2, "1 eV": 6.1, "1.25 eV": 15, "1.5 eV": 14, "2 eV": 13, "3 eV": 13, "5 eV": 10}, "colour_CIELAB": {"L*": 70, "a*": 0, "b*": 0, "C*": 0}, "sunlight_absorbed_by_an_opaque_piece_percent": 58, "daylight_through_a_10_nm_film_percent": 31, "absorption_of_a_small_sphere_in_water_um2_per_um3": {"400 to 700 nm": 11, "700 to 1350 nm": 3.8}, "mean_interband_ε2_from_800_to_2500_nm": 9.1}, "structure": {"cell": {"a": 6.218}, "sites": [["Er", "4a", 0, 0, 0], ["Bi", "4b", 0.5, 0.5, 0.5]], "relaxed_in": "r²SCAN+rVV10", "starting_structure": "a measured one from the Crystallography Open Database"}, "ground_state": {"method": "r²SCAN+rVV10", "program": "our DFT code", "energy_above_hull_meV_per_atom": 0, "magnetic_order_without_4f_moments": "none"}, "notes_on_the_results": {"notes": ["The mean ε₁ first rises through zero at 0.58 eV, but with an ε₂ of 9.1 that is too damped to count as a plasmon. The lowest zero that is sharp, or has little loss, is the plasmon at 13.15 eV.", "Up to 8 eV, the mean ε₂ of the transitions between bands has local peaks of 9.3 at 0.5 eV, 15 at 1.4 eV, 15 at 4.2 eV and 8.5 at 6.8 eV. It is already over 1 at 0.3 eV, the lowest energy that is looked at, so no onset is given. A clear window, in which it stays under 1 just above the plasmon, is looked for only where the plasmon lies under 5 eV.", "Between 0.5 and 5 eV, a small sphere of it in water absorbs with its most prominent peak at 0.60 eV, where its cross-section for each volume is 6.1 μm² per μm³ and ε is 0.86 + 8.2i. By 5 eV that cross-section has risen further, to 51. The sphere's plasmon needs ε₁ near −3.5 and a small ε₂."]}, "run_times": {"this_property": ["Our DFT code, r²SCAN+rVV10 single point with independent-particle optics (2 atoms, 1,024 k-points, 23 empty bands): 24 s on 4 vCPUs (AMD EPYC)."]}}